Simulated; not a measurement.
{"formula": "Rb4CaF6", "space_group": "R-3c", "property": "Bader charges", "method": {"name": "r²SCAN, with Bader's analysis of the density", "program": "our DFT code", "known_error": "In our tests on over 100 crystals, our DFT code's and VASP's mean charges of an element differed by 0.01 e in the median, and by about 0.3 e at most, in perchlorates, where our DFT code's match a calculation with all the electrons."}, "notes": ["A Bader charge is not an oxidation state: in a salt it's usually smaller, and in an alloy it also counts how the atoms share the space.", "Our own script averages the atoms' charges, and gives any maximum of the density on a bond between two like atoms of a non-metal or metalloid to those atoms.", "The remaining notes are on the crystal's structure and ground state.", "The gap of a halide in r²SCAN is typically 25 to 35% too narrow, by our tests."], "structure": {"cell": {"a": 10.722, "c": 13.441}, "sites": [["Rb", "6a", 0, 0, 0.25], ["Rb", "18e", 0.3607, 0, 0.25], ["Ca", "6b", 0, 0, 0], ["F", "36f", 0.0234, 0.181, 0.4022]], "relaxed_in": "r²SCAN", "starting_structure": "a calculated one from the Alexandria database"}, "values": {"mean_charges_e": {"Rb": 0.89, "Ca": 1.63, "F": -0.87}, "mean_basin_volumes_Å3": {"Rb": 26.0, "Ca": 11.2, "F": 17.3}}, "ground_state": {"method": "r²SCAN", "program": "our DFT code", "energy_above_hull_meV_per_atom": 18, "magnetic_order": "none"}, "run_times": {"this_property": ["Our DFT code, r²SCAN single point with Bader charges (22 atoms, 108 k-points): 12 s on 4 vCPUs (AMD EPYC)."]}}